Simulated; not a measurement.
{"formula": "Ce3Pd3Bi4", "space_group": "I-43d", "property": "a calculation that gave no result", "of": "relaxed structure and ground state", "method": {"name": "r²SCAN", "program": "VASP 6.6.1", "in_general": "The crystal is relaxed with density functional theory in VASP, a plane-wave PAW code, using r²SCAN, a meta-GGA functional, with spin. DFT starts from a learned potential's guess (PET-MAD or PET-OMat) where that lies near the starting structure, and from the starting structure too where the guess goes far. A few collinear magnetic orders are tried wherever a moment survives, and the relaxation keeps the starting symmetry unless such an order lowers it. All this is at 0 K, for perfectly ordered crystals, without zero-point energy, spin–orbit coupling, a Hubbard U or long-range dispersion forces. VASP gives the energies, forces and stresses, and our own optimiser moves the atoms and the cell, with the stress corrected for the finite cutoff."}, "notes": ["Its times may leave out other runs that it had begun."], "structure": {"relaxed_in": null, "starting_structure": "a calculated one from the Materials Project", "before_relaxation": {"space_group": "I-43d", "cell": {"a": 10.017}, "sites": [["Ce", "12a", 0.375, 0, 0.25], ["Pd", "12b", 0.875, 0, 0.25], ["Bi", "16c", 0.0849, 0.0849, 0.0849]]}}, "notes_on_the_results": {"notes": ["It was stopped before it finished."]}, "run_times": {"this_calculation": ["VASP, r²SCAN single point, 4 runs (20 atoms, light settings): from 20 min (4×4×4 k-mesh) to 5.8 h (4×4×4 k-mesh, spin-polarised) on 4 vCPUs (Intel Xeon), summing to 11 h.", "VASP, r²SCAN single point, 9 runs (20 atoms, spin-polarised): from 95 min to 6.0 h (both of those: 4×4×4 k-mesh, light settings) on 16 vCPUs, summing to 29 h.", "The learned potential PET-OMat, finite-difference Hessian to precondition DFT's relaxation, 4 runs (20 atoms): 7 to 14 s each on 4 vCPUs (AMD EPYC), summing to 43 s.", "VASP, r²SCAN relaxation, 2 runs (20 atoms, spin-polarised, 7 steps): 2.5 h (4×4×4 k-mesh) and 2.6 h (5×5×5 k-mesh) on 16 vCPUs (AMD EPYC).", "VASP, r²SCAN relaxation, 2 runs (20 atoms, spin-polarised): 2.2 h (4×4×4 k-mesh, 3 steps) and 3.5 h (5×5×5 k-mesh, 4 steps) on 32 vCPUs (AMD EPYC).", "VASP, r²SCAN single point, unfinished (40 atoms, 32 k-points, spin-polarised, light settings): 6.0 h on 16 vCPUs (AMD EPYC).", "VASP, r²SCAN single point, unfinished, 3 runs (spin-polarised): from 10 h (40 atoms, 32 k-points, light settings) to 10 h (20 atoms, 5×5×5 k-mesh) on 32 vCPUs (AMD EPYC), summing to 30 h.", "VASP, r²SCAN relaxation, with its SCF unconverged (20 atoms, 4×4×4 k-mesh, spin-polarised): 5.7 h on 32 vCPUs (AMD EPYC).", "VASP, check of an input that wasn't run, unfinished: 1 s on 32 vCPUs (AMD EPYC).", "Together these used 2015 vCPU-hours."]}}